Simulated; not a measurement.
{"formula": "Rb2PmTbO4", "space_group": "P2/m", "property": "refractive index and optical absorption", "method": {"name": "r²SCAN by independent particles, moved to HSE06's gap, without excitons, local fields, phonons or spin–orbit coupling", "program": "our DFT code", "known_error": "We have no test with 4f electrons held in the core, and in our tests on 54 other crystals with direct gaps over 1.2 eV, it missed the refractive index measured below the gap by 3% on average."}, "notes": ["The 4f electrons of Pm and Tb are held in the core, so every transition from or to them is missing, and the real crystal can absorb light below these onsets.", "Coordinates of k are in the reciprocal axes of the conventional cell.", "The remaining notes are on the crystal's structure and ground state.", "Pm and Tb are calculated as trivalent, with their 4f electrons held in the core, so those moments and levels are left out. Their PAW files are pslibrary's, regenerated with an added f projector that was set by agreement with VASP.", "Tb's filled 4f level can really lie above the anions' bands, and narrow the gap greatly.", "The gap in r²SCAN is usually too narrow, unless a real 4f level lies inside it."], "values": {"refractive_index_at_long_wavelengths": 1.84, "electronic_permittivity": 3.4, "refractive_index_at_589_nm": 1.88, "refractive_index_at_589_nm_by_polarisation": {"perpendicular to the ab plane": 1.82, "along b": 1.9, "along a": 1.9}, "birefringence_at_long_wavelengths": 0.074, "birefringence_at_589_nm": 0.08, "abbe_number": 38, "onset_of_direct_absorption_at_1_per_μm_eV": 5.01, "onset_above_band_gap_eV": 0.14, "onset_of_direct_absorption_at_10_per_μm_eV": 5.39, "direct_absorption_at_589_nm_per_μm": 0, "efficiency_of_an_ideal_solar_cell_0.5_μm_thick_by_direct_absorption_percent": 0.0}, "structure": {"cell": {"a": 6.163, "b": 3.557, "c": 6.849, "beta": 107.45}, "sites": [["Rb", "1a", 0, 0, 0], ["Rb", "1e", 0.5, 0.5, 0], ["Pm", "1f", 0, 0.5, 0.5], ["Tb", "1g", 0.5, 0, 0.5], ["O", "2m", 0.2332, 0, 0.6797], ["O", "2n", 0.2802, 0.5, 0.322]], "relaxed_in": "r²SCAN", "starting_structure": "a calculated one from the Alexandria database"}, "ground_state": {"method": "r²SCAN", "program": "our DFT code", "energy_above_hull_meV_per_atom": 4, "magnetic_order_without_4f_moments": "none"}, "notes_on_the_results": {"notes": ["Every transition is moved up by 1.00 eV, which makes the least direct gap 4.93 eV, as in HSE06. The band gap in HSE06 is 4.87 eV, and without phonons nothing is absorbed between the two.", "The transition across r²SCAN's least direct gap, at the zone-boundary point k = (0.5, 0.5, −0.5), is weak: its Kane energy 2|p|²/m is 0.28 eV, as a mean over polarisations. The first transition at that point whose mean Kane energy is 1 eV or more lies 0.20 eV higher.", "The polarisations' onsets lie close together: their spread, from where one reaches 1 per μm to where all do, is 0.07 eV.", "Up to 12 eV, the mean ε₂, smoothed by 0.1 eV, has peaks of 2.9 at 7.6 eV and 4.6 at 9.5 eV.", "The onsets share the error of HSE06's gap. In our tests on crystals other than halides to which it gave 4 to 6 eV, HSE06 missed 14 measured band gaps by 0.4 eV on average, nearly always too narrow, and 28 edges of absorption by as much, either way."]}, "run_times": {"this_property": ["Our DFT code, HSE06 single point with band energies (8 atoms, 48 k-points, bands at 4 k-points): 57 s on 16 vCPUs (Intel Xeon).", "Our DFT code, r²SCAN single point with independent-particle optics (8 atoms, 120 k-points, 60-point k-mesh for the optics, 71 bands, k·p interpolation between the k-points): 33 s on 4 vCPUs (Intel Xeon).", "Our DFT code, r²SCAN single point with independent-particle optics (8 atoms, 120 k-points, 1 k-point for the optics, 27 empty bands): 17 s on 4 vCPUs (Intel Xeon).", "Together these used 19 vCPU-minutes."]}}